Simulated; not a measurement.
{"formula": "CaYAgTeSe2", "space_group": "Cmcm", "property": "phonon spectrum", "method": {"name": "harmonic phonons by finite displacements in r²SCAN+rVV10", "program": "Our DFT code for the forces and phonopy 4.13 for the interpolation, with our own scripts for the force constants and sums", "known_error": "In our tests of r²SCAN, 11 of 136 crystals with a measured structure had an imaginary mode, and in 7 crystals whose lowest mode was at 20i to 73i cm⁻¹, VASP's lay within 9 cm⁻¹ of it."}, "notes": ["The force constants are from frozen waves at 6 distinct wavevectors, on a superlattice that is at least 8 Å across.", "The LO–TO splitting is from Born charges and ε∞ found by perturbation theory in our DFT code with r²SCAN.", "The optical frequencies at Γ are without the shift of the longitudinal modes.", "The zone's boundary is listed only where a wave doubles the cell.", "The dispersion's lines are in the reciprocal axes of the conventional cell, and run from Γ up to the wave that doubles the primitive cell. A point with * is interpolated, which is least sure for the lowest branches, and can make a real mode imaginary. At ζ = 0 the longitudinal modes have their shift for that direction. On a superlattice under 10 Å across, a low mode with * can be off by half or more, as one was in our test of HfVGe.", "A negative frequency is an imaginary one.", "Wavevectors q are in the reciprocal axes of the conventional cell. After ≡ comes the shortest equivalent one.", "The values leave out spin–orbit coupling.", "The remaining notes are on the crystal's structure and ground state.", "r²SCAN+rVV10 puts Cu's and Ag's filled d levels too high, so such a compound's gap is typically 0.6 to 1.1 eV too narrow, and can close."], "caution": "Some of these results are doubtful; see the notes after them.", "structure": {"cell": {"a": 4.095, "b": 13.902, "c": 11.134}, "sites": [["Ag", "4c", 0, 0.4795, 0.25], ["Ca", "4c", 0, 0.7851, 0.25], ["Y", "4a", 0, 0, 0], ["Te", "4c", 0, 0.1114, 0.25], ["Se", "8f", 0, 0.3634, 0.0665]], "relaxed_in": "r²SCAN+rVV10", "starting_structure": "a calculated one from the Open Quantum Materials Database"}, "values": {"has_imaginary_modes": true, "most_imaginary_frequency_cm-1": -12, "most_imaginary_at": "q = (1, 0, 0) ≡ (0, 1, 0)", "highest_frequency_cm-1": 223, "optical_frequencies_at_gamma_cm-1": [43, 44, 54, 54, 56, 56, 64, 87, 94, 100, 103, 113, 116, 121, 126, 131, 131, 133, 134, 138, 140, 149, 149, 156, 157, 160, 160, 162, 181, 184, 190, 193, 206], "highest_longitudinal_frequency_at_gamma_cm-1": 223, "frequencies_at_zone_boundary_cm-1": {"q = (1, 0, 0) ≡ (0, 1, 0)": [-12, 40, 44, 49, 49, 57, 57, 60, 60, 67, 75, 90, 97, 102, 108, 114, 115, 115, 121, 127, 130, 133, 134, 146, 154, 155, 156, 157, 159, 167, 171, 176, 193, 209, 212, 216], "q = (0, 0, 1/2)": [17, 17, 28, 28, 49, 49, 56, 56, 69, 69, 79, 79, 106, 106, 118, 118, 128, 128, 130, 130, 137, 137, 141, 141, 149, 149, 158, 158, 162, 162, 182, 182, 192, 192, 200, 200], "q = (1, 0, 1/2) ≡ (0, 1, 1/2)": [46, 46, 48, 48, 51, 51, 52, 52, 61, 61, 77, 77, 107, 107, 111, 111, 115, 115, 120, 120, 133, 133, 141, 141, 149, 149, 156, 156, 167, 167, 176, 176, 199, 199, 213, 213], "q = (1/2, 1/2, 1/2)": [47, 47, 57, 57, 59, 59, 72, 72, 88, 88, 91, 91, 112, 112, 118, 118, 125, 125, 128, 128, 141, 141, 151, 151, 154, 154, 161, 161, 167, 167, 174, 174, 182, 182, 205, 205], "q = (1/2, 1/2, 0)": [47, 48, 56, 57, 57, 58, 60, 86, 87, 88, 89, 92, 111, 113, 116, 120, 122, 127, 127, 130, 139, 146, 151, 152, 152, 152, 155, 167, 167, 167, 173, 174, 179, 190, 193, 211]}, "dispersion_cm-1": {"(ζ, 0, 0)": {"ζ = 0": [0, 0, 0, 43, 44, 54, 54, 56, 56, 63, 87, 94, 100, 103, 113, 116, 122, 126, 131, 131, 133, 134, 139, 140, 149, 156, 157, 160, 160, 162, 181, 184, 190, 193, 206, 223], "ζ = 1/2*": [48, 51, 54, 56, 57, 58, 59, 85, 87, 89, 89, 91, 112, 113, 116, 118, 122, 128, 129, 130, 135, 148, 151, 152, 152, 154, 155, 166, 167, 170, 173, 173, 178, 190, 193, 211], "ζ = 1": [-12, 40, 44, 49, 49, 57, 57, 60, 60, 67, 75, 90, 97, 102, 108, 114, 115, 115, 121, 127, 130, 133, 134, 146, 154, 155, 156, 157, 159, 167, 171, 176, 193, 209, 212, 216]}, "(0, ζ, 0)": {"ζ = 0": [0, 0, 0, 43, 44, 54, 54, 56, 56, 63, 87, 94, 100, 103, 113, 116, 121, 126, 131, 132, 133, 134, 138, 141, 149, 149, 156, 160, 160, 162, 181, 184, 189, 193, 201, 223], "ζ = 1/2*": [-5, 26, 40, 43, 45, 54, 55, 56, 57, 65, 83, 92, 99, 101, 114, 115, 115, 119, 126, 127, 133, 135, 137, 140, 153, 153, 156, 157, 161, 166, 175, 179, 190, 203, 206, 221], "ζ = 1": [-12, 40, 44, 49, 49, 57, 57, 60, 60, 67, 75, 90, 97, 102, 108, 114, 115, 115, 121, 127, 130, 133, 134, 146, 154, 155, 156, 157, 159, 167, 171, 176, 193, 209, 212, 216]}, "(0, 0, ζ)": {"ζ = 0": [0, 0, 0, 43, 44, 54, 54, 56, 56, 64, 87, 94, 100, 103, 116, 121, 126, 131, 131, 133, 134, 138, 140, 144, 149, 149, 157, 160, 160, 162, 181, 184, 190, 192, 196, 206], "ζ = 1/8*": [-2, 8, 14, 40, 42, 55, 56, 56, 58, 65, 86, 93, 101, 105, 114, 122, 126, 130, 131, 132, 135, 138, 140, 144, 149, 149, 157, 159, 161, 162, 181, 184, 190, 192, 196, 206], "ζ = 1/4*": [4, 15, 27, 34, 39, 55, 55, 56, 63, 67, 81, 89, 102, 108, 112, 124, 125, 130, 131, 131, 135, 137, 140, 143, 149, 149, 157, 159, 161, 162, 181, 183, 190, 192, 196, 204], "ζ = 1/2": [17, 17, 28, 28, 49, 49, 56, 56, 69, 69, 79, 79, 106, 106, 118, 118, 128, 128, 130, 130, 137, 137, 141, 141, 149, 149, 158, 158, 162, 162, 182, 182, 192, 192, 200, 200]}}, "density_of_states": {"bin_width_cm-1": 20, "percent_of_modes": [0, 2, 16, 8, 8, 11, 15, 15, 14, 7, 4, 0], "percent_imaginary": "<0.1"}, "mean_frequency_cm-1": null, "zero_point_energy_meV_per_atom": null, "vibrational_entropy_J_per_K_mol_atoms": null, "isochoric_heat_capacity_J_per_K_mol_atoms": null}, "ground_state": {"method": "r²SCAN+rVV10", "program": "our DFT code", "energy_above_hull_meV_per_atom": 98, "magnetic_order": "none"}, "notes_on_the_results": {"notes": ["There are imaginary modes at 1 of the 6 wavevectors that were calculated. The lowest calculated mode is 12i cm⁻¹ at the zone-boundary point q = (1, 0, 0) ≡ (0, 1, 0). It has 29% of its kinetic energy on Se, 23% on Te, 19% on Y, 16% on Ag and 12% on Ca, and moves the atoms mostly along c. Ca moves furthest. So the crystal would probably distort at 0 K, unless zero-point motion prevents it. Heat can make such a structure stable, which harmonic phonons can't show.", "The sums over the modes don't count as values, since they need every mode to be real. With every imaginary mode taken as a real one of the same size, the sums over the zone give a mean frequency of 121 cm⁻¹, a zero-point energy of 22.5 meV per atom, and at 298 K an entropy of 41.3 and a heat capacity of 24.1 J/(K·mol of atoms)."]}, "run_times": {"this_property": ["Our DFT code, r²SCAN+rVV10 single point (12 atoms, 96 k-points): 32 s on 4 vCPUs (Intel Xeon).", "Our DFT code, r²SCAN+rVV10 single point, 56 runs: from 10 s (12 atoms, 96 k-points) to 99 s (24 atoms, 48 k-points) on 16 vCPUs, summing to 34 min.", "Our DFT code, r²SCAN DFPT permittivity and Born charges with their ground state (12 atoms, 80 k-points, further k-points of its own for the field's response): 61 s on 16 vCPUs (AMD EPYC).", "phonopy, phonon spectrum and thermal properties from given force constants (12 atoms): 3 s on 4 vCPUs (AMD EPYC).", "phonopy, phonon density of states from given force constants (12 atoms): 3 s on 4 vCPUs (AMD EPYC).", "phonopy, phonon dispersion from given force constants (12 atoms): 2 s on 4 vCPUs (AMD EPYC).", "Together these used 9.5 vCPU-hours."]}}